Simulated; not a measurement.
{"formula": "Cs3VOF5", "space_group": "I4mm", "property": "magnetic ordering temperature, exchange couplings and magnons", "method": {"name": "r²SCAN+U (U = 1 eV on V) fit to collinear orders' energies, with a classical Monte Carlo", "program": "The DFT code and UppASD 6.0.2", "known_error": "On oxides and fluorides with a U it was mostly too low, and came within a quarter of the measured ordering temperature for 7 of 9 in our first test but only 1 of 11 in a second, where it gave 0.1 to 2 times the measured one, and it was far too high for a ferromagnetic iodide."}, "notes": ["These values belong to the calculated collinear order, which may well not be the real one, and another order would have others.", "The couplings are from the energies of collinear orders, with the relaxed crystal held. 12 runs were made, in cells of up to 40 atoms. The k-meshes have 16 to 36 points.", "The model leaves out anisotropy, which can hold a collinear order against a small gain.", "The Curie–Weiss temperature is much rougher than an ordering temperature, and can have the wrong sign where couplings compete.", "A coupling's neighbours are the number of such pairs that an atom of its first site has, on average.", "With the same couplings, quantum spins S would have mean-field and Curie–Weiss temperatures (S + 1)/S times as large as these classical ones.", "With a U the couplings and magnons may still be too strong. Classical spins order too low, which can hide that in the temperature.", "The remaining notes are on the crystal's structure and ground state.", "In our tests on five chlorides and bromides, the gap in r²SCAN with a U was up to 1.5 eV too narrow. We have tested no fluoride, whose gap may be several eV too narrow.", "r²SCAN+U can choose the wrong magnetic order, or give one to a crystal that really has none.", "A U can give moments to a compound with one d electron that really has none, as it does the metal SrVO₃, and VO₂, whose ions really pair."], "caution": "Some of these results are doubtful; see the notes after them.", "values": {"curie_temperature_K": null, "mean_field_temperature_K": null, "curie_weiss_temperature_K": -0.23, "model_keeps_the_order": false, "magnon_bandwidth_meV": null, "mean_spins_with_what_they_induce_μB": {"V": 1.0}, "chief_couplings": [{"pair": "V–V", "distance_Å": 6.68, "neighbours": 4, "J_meV": -0.02}]}, "structure": {"cell": {"a": 6.681, "c": 9.385}, "sites": [["Cs", "2a", 0, 0, 0], ["Cs", "4b", 0, 0.5, 0.2464], ["V", "2a", 0, 0, 0.4895], ["O", "2a", 0, 0, 0.3141], ["F", "2a", 0, 0, 0.7049], ["F", "8c", 0.204, 0.204, 0.5135]], "relaxed_in": "r²SCAN+U (U = 1 eV on V)", "starting_structure": "a calculated one from the Open Quantum Materials Database"}, "ground_state": {"method": "r²SCAN+U", "program": "dft", "energy_above_hull_meV_per_atom": 0, "magnetic_order": "ferromagnetic", "kind_of_order_is_decided_in_this_method": false}, "notes_on_the_results": {"notes": ["They are fitted to E = −Σ J e·e over pairs of unit vectors, so a positive J favours parallel spins. There are 3 couplings, out to 9.4 Å, which take in those of longer bonds. Of the couplings, 2 are too small to tell from none, and taken as none. The fit misses the energies by 0.00 meV per spin, where those energies span 0.06 meV per spin. One of the orders lies 0.06 meV per spin below the calculated order.", "All of one atom's couplings add up to: V −0.06 meV.", "Cooled in UppASD, the model ends in a spiral or canted state, 0.06 meV per spin below this order. In that state the V–V pairs at 6.68 Å that are parallel in this order have a mean cosine of −1.00.", "In a classical Monte Carlo (UppASD) the cooled state orders at 0.10 K, against 0.23 K in mean field. Since that state isn't the collinear order that was calculated, neither of its temperatures is given as a value. In one direction its order has next to no stiffness, since its layers or chains are hardly coupled or since couplings cancel, and a lone layer or chain of such spins never quite orders. So the Monte Carlo's figure is only an estimate: the temperature at which the order spreads across the finite sample that was simulated, or across one of its layers. Whether and where the real crystal orders would depend on its anisotropy and on quantum fluctuations, which are left out.", "The remaining notes are on the crystal's structure and ground state.", "The magnetic order is undecided, since the lowest states are too close to rank with confidence.", "The gap depends on the order: in r²SCAN+U and on the same k-points, another state, with opposed spins and no net moment, has a gap that is 0.08 eV wider."]}, "run_times": {"this_property": ["r²SCAN+U single point, 6 runs (20 atoms, spin-polarised): from 30 s (32 k-points) to 46 s (36 k-points) on 4 vCPUs (Intel Xeon), summing to 3.9 min.", "r²SCAN+U single point, 6 runs (40 atoms, 16 k-points, spin-polarised): 15 to 40 s each on 16 vCPUs, summing to 2.2 min.", "UppASD, classical Heisenberg Monte Carlo temperature scan with the model's ground state (1 spin and 2 couplings per cell, supercells of some thousands of spins): 64 s on 16 vCPUs (AMD EPYC).", "Together these used 67 vCPU-minutes."]}}